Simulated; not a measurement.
{"film": "organosilicate glass (SiCOH) with CH₂ as a quarter of its bridges", "guest": "Pt", "charge": "0", "method": "Plane-wave PAW DFT in our DFT code, at Γ, in fixed periodic cells with one added atom of the guest. Many starts were proposed by a learned potential, and r²SCAN found every structure here, with a cutoff of 330 eV, coarse grids and a held total spin. Energies are single points at those structures, with a free spin and the program's search for lower electronic states, in r²SCAN, r²SCAN+rVV10 and PBEsol at 570 eV, and in HSE06 and DD-PBE0 at 510 eV. (The cutoffs are smooth, and the program's warnings quote their upper ends, 10% higher.) Another method may prefer another site, spin or path than r²SCAN's. DD-PBE0 is PBE0 with 1/ε∞ of exact exchange, here 0.44. A full shell with a wide gap was tested for a magnetic state only in r²SCAN. There is no spin–orbit coupling, and no thermal or zero-point term. A cell's highest filled and lowest empty Kohn–Sham levels are given where they lie at the guest, shifted for its images, which can put them outside the gap.", "cells": "The film is modelled by 5 periodic cells, with no surface, which were chosen from 12 for a low energy and a wide gap. Each was built from chosen groups, with no dangling bond, by Wooten, Winer and Weaire's bond switching on our own rough springs, at a chosen 1.75 g/cm³, so its chemistry is assumed, and a deposited film has more defects. The learned potential PET-MAD-S 1.6 then relaxed each, with or without a brief anneal, and kept whichever of 50 or more local disturbances lowered it, and r²SCAN+rVV10 relaxed it to zero stress. This record uses 3 of them.", "check_against_measurements": "This film and charge haven't been checked. In the method's main check, which it missed, singly charged ions' barriers in SiO₂ and As₂Se₃ were about a quarter too low. Six looser comparisons were from 56% too low to 31% too high, and four disputed or doubtful measurements were missed by factors of 2 to 9.", "known_errors": "Cells' barriers scatter by a median 21% of their mean. A missed chain leaves a barrier too high, and a missed site too low. Searched twice as hard from another seed, 11 barriers under 2.8 eV moved by a mean of 7% (37% at worst). Higher ones are usually too high: 11 moved by a mean of 12% (39% at worst), mostly downwards. The RPA, at r²SCAN's structures, differed from 113 full shells' barriers by a mean of 4%, and VASP's r²SCAN from 14 barriers by 1%. In cells four times as large, 9 barriers at charge +1 moved by a mean of 1.4%, and 3 other saddles weren't found again. Real films have rarer and deeper traps, and other defects, than a few small cells do.", "film_alone": {"atoms_in_a_cell": {"Si": 32, "C": 16, "O": 48, "H": 32}, "density_g_per_cm3": 1.85, "r²SCAN_permittivity_at_Γ_as_a_median_of_three_cells": {"static": 3.51, "optical": 2.25}, "gap_at_Γ_eV": {"r²SCAN": 5.6, "r²SCAN+rVV10": 5.43, "PBEsol": 5.04, "HSE06": 6.34, "DD-PBE0": 8.67}}, "definitions": "A cell's barrier is the highest top on the lowest chain of hops found that takes the guest from its lowest site to a site at least 10 Å away, and counts from the lowest site. The search, in r²SCAN, pulled the guest from the low sites in many directions, ran elastic bands between some of them, converged the saddles that mattered, and relaxed to both sides of each. The other methods were run only at the first site and r²SCAN's one or two highest tops, so they can miss their own highest. It's that atom's own barrier, with no field and no other defect. The charge is the whole cell's, and the barrier has no correction for its images. The film's strain energy is that of its atoms as they stand, with the guest taken away, over the untouched film. Its lasting change compares the last site with the first, each emptied and relaxed. Two of the film's atoms count as bonded up to 0.33 Å over their covalent radii's sum, unless both are Si, Ge, B or P and they share two or more N, O or C neighbours. A bond is listed as broken or made only if their distance also changes by over 0.5 Å, and a metal's contacts with metals, Si or Ge aren't listed.", "this_charge's_mean_energy_over_the_stablest_at_mid-gap_eV": {"r²SCAN": 0.0, "HSE06": 0.0}, "mean_barrier_eV": {"r²SCAN": 2.19, "r²SCAN+rVV10": 2.22, "PBEsol": 1.95, "HSE06": 1.99, "DD-PBE0": 2.02}, "methods_spread_percent_of_r²SCAN's": 12, "methods_agree_on_the_cells'_order": false, "rates": {"about": "log₁₀ of the rate a second of such a move, from each method's mean barrier, with an assumed prefactor of 10¹³ a second, no field, and the film and the charge unchanged. An error of 0.2 eV is 1.5 powers of ten at 400 °C.", "100 °C": {"r²SCAN": -16.6, "r²SCAN+rVV10": -17.0, "PBEsol": -13.3, "HSE06": -13.9, "DD-PBE0": -14.3, "r²SCAN's_slowest_and_fastest_cells": [-23.0, -12.9]}, "400 °C": {"r²SCAN": -3.4, "r²SCAN+rVV10": -3.6, "PBEsol": -1.6, "HSE06": -1.9, "DD-PBE0": -2.1, "r²SCAN's_slowest_and_fastest_cells": [-6.9, -1.3]}}, "by_cell": {"cell 1": {"search": "12 paths that a learned potential proposed, 271 pulls (28 of them drawing together atoms of the film that had lost a bond) and 17 bands met 159 sites and 63 converged saddles, in 14,467 force calls, of which the last 4,014 gained little or nothing.", "barrier_eV": {"r²SCAN": 1.92, "r²SCAN+rVV10": 1.95, "PBEsol": 1.77, "HSE06": 1.78, "DD-PBE0": 1.78}, "r²SCAN": {"lowest_site": {"film's_bonds_changed": {"broken": {"Si–C": 1}}, "neighbours_Å": "C 1.99, Si 2.23, O 2.29", "guest's_Bader_charge_e": -0.54, "cell's_moment_μB": 0, "highest_filled_level": {"over_the_film's_valence_edge_eV": 1.42, "share_on_the_guest": 0.72}, "lowest_empty_level": {"over_the_film's_valence_edge_eV": 4.99, "share_on_the_guest": 0.38}, "film's_strain_energy_eV": 3.9, "atoms_within_3.6_Å_of_the_guest_xyz": "C 1.21 -0.23 -1.56; Si -1.82 -0.01 -1.30; O -1.17 0.03 1.96; H 2.23 -0.08 -1.15; H 1.09 0.52 -2.34; H 0.00 -2.64 -0.21; O -2.96 0.14 -0.10; Si -2.72 -0.35 1.43; Si 1.07 -1.95 -2.25; O -2.11 -1.41 -2.12; C 0.62 -3.20 -0.94; C -2.08 1.29 -2.60"}, "highest_top": {"distance_from_the_lowest_site_Å": 2.2, "film's_bonds_changed_since_then": {"made": {"Si–C": 1}}, "neighbours_Å": "H 1.96, C 2.08, H 2.25, Si 2.47", "guest's_Bader_charge_e": -0.28, "cell's_moment_μB": 0, "highest_filled_level": {"over_the_film's_valence_edge_eV": 1.49, "share_on_the_guest": 0.75}, "lowest_empty_level": {"over_the_film's_valence_edge_eV": 4.27, "share_on_the_guest": 0.36}, "film's_strain_energy_eV": 1.52, "atoms_within_3.6_Å_of_the_guest_xyz": "H 0.98 -1.69 0.18; C -0.08 -2.08 0.08; H 0.56 2.17 -0.21; H 1.68 1.47 1.04; Si -2.00 -1.40 -0.35; H -0.32 -2.40 1.10; C 1.46 2.36 0.43; H -2.47 0.83 -1.36; H 1.01 -0.12 -2.91; C -2.69 -0.21 -1.62; H 2.53 0.13 -2.07; O -2.84 -1.37 1.06; H -2.15 -0.42 -2.55; H 1.30 0.56 3.25"}, "hops": [{"top_eV": 1.92, "neighbours_at_the_top_Å": "H 1.96, C 2.08, H 2.25, Si 2.47", "next_site_eV": 0.76, "neighbours_there_Å": "H 1.51, C 2.02, H 2.12", "guest_moves_Å": 2.9, "film's_largest_move_Å": 1.8, "lesser_sites_passed": 2}, {"top_eV": 1.42, "neighbours_at_the_top_Å": "H 1.55, C 2.07, H 2.16, C 2.25, Si 2.46", "next_site_eV": 0.1, "neighbours_there_Å": "H 1.86, C 2.00, Si 2.25", "guest_moves_Å": 4.0, "film's_largest_move_Å": 2.0, "lesser_sites_passed": 3}, {"top_eV": 1.83, "neighbours_at_the_top_Å": "H 1.65, H 2.02", "next_site_eV": 0.81, "neighbours_there_Å": "H 1.52, H 1.97, H 2.05, C 2.05", "guest_moves_Å": 2.8, "film's_largest_move_Å": 2.0, "lesser_sites_passed": 2}, {"top_eV": 1.32, "neighbours_at_the_top_Å": "H 1.48, H 1.87, C 2.08", "next_site_eV": 0.96, "neighbours_there_Å": "H 1.50, H 1.84, C 2.06", "guest_moves_Å": 0.4, "film's_largest_move_Å": 2.3}, {"top_eV": 1.23, "neighbours_at_the_top_Å": "H 1.50, C 2.02, O 2.29", "next_site_eV": 0.85, "neighbours_there_Å": "H 1.52, C 2.03, H 2.06, O 2.27", "guest_moves_Å": 2.3, "film's_largest_move_Å": 2.8, "lesser_sites_passed": 1}, {"top_eV": 1.52, "neighbours_at_the_top_Å": "H 1.57, C 2.10, C 2.11, Si 2.25", "next_site_eV": 1.15, "neighbours_there_Å": "H 1.50, C 2.08, C 2.22, Si 2.28", "guest_moves_Å": 1.3, "film's_largest_move_Å": 2.4, "lesser_sites_passed": 1}], "film's_bonds_changed_at_the_end": {"broken": {"Si–C": 1, "C–H": 1}, "made": {"Si–C": 1}}, "lasting_change_in_the_film_eV": 2.48}}, "cell 2": {"search": "10 paths that a learned potential proposed, 143 pulls (6 of them drawing together atoms of the film that had lost a bond) and 12 bands met 127 sites and 37 converged saddles, in 9,383 force calls, of which the last 4,032 gained little or nothing.", "barrier_eV": {"r²SCAN": 2.66, "r²SCAN+rVV10": 2.65, "PBEsol": 2.4, "HSE06": 2.46, "DD-PBE0": 2.4}, "r²SCAN": {"lowest_site": {"film's_bonds_changed": {"broken": {"Si–C": 1}}, "neighbours_Å": "C 2.00, Si 2.20, O 2.50", "guest's_Bader_charge_e": -0.54, "cell's_moment_μB": 0, "highest_filled_level": {"over_the_film's_valence_edge_eV": 1.27, "share_on_the_guest": 0.84}, "lowest_empty_level": {"over_the_film's_valence_edge_eV": 4.99, "share_on_the_guest": 0.38}, "film's_strain_energy_eV": 4.06, "atoms_within_3.6_Å_of_the_guest_xyz": "C -1.46 0.85 -1.08; Si 0.64 -1.46 -1.51; O 1.98 -0.71 1.34; H -2.08 1.37 -0.33; H -1.00 1.62 -1.70; O 1.57 -2.45 -0.57; O -1.60 0.22 2.64; O 0.83 0.96 2.95; O 1.54 -0.82 -2.72; Si 2.73 -1.88 0.43; Si -2.61 -0.11 -2.16; O -0.37 -2.44 -2.33; H 2.47 2.23 1.03; Si 1.88 -0.30 2.95; O -2.99 -1.52 1.21"}, "highest_top": {"distance_from_the_lowest_site_Å": 1.6, "film's_bonds_changed_since_then": {"made": {"Si–C": 1}}, "neighbours_Å": "H 2.13, O 2.16, Si 2.54, O 2.58", "guest's_Bader_charge_e": -0.06, "cell's_moment_μB": 0, "highest_filled_level": {"over_the_film's_valence_edge_eV": 1.98, "share_on_the_guest": 0.8}, "lowest_empty_level": {"over_the_film's_valence_edge_eV": 3.74, "share_on_the_guest": 0.48}, "film's_strain_energy_eV": 0.54, "atoms_within_3.6_Å_of_the_guest_xyz": "H 0.81 1.66 1.06; O 0.66 -1.21 1.66; H -2.21 0.34 -1.08; Si -1.10 -1.87 -1.32; O -0.10 -1.06 -2.35; Si 1.07 -2.42 0.58; C -2.54 -0.70 -0.90; O -0.29 -2.86 -0.25; H -2.81 -0.76 0.16; H 2.14 -1.44 -1.38; C 1.56 2.48 1.19; C 2.50 -2.06 -0.56; O 2.45 1.66 -1.49; H -1.39 2.70 1.36; O -0.67 0.39 3.25; Si 0.43 -0.82 3.27"}, "hops": [{"top_eV": 2.66, "neighbours_at_the_top_Å": "H 2.13, O 2.16, Si 2.54, O 2.58", "next_site_eV": 0.25, "neighbours_there_Å": "C 1.99, Si 2.21", "guest_moves_Å": 3.7, "film's_largest_move_Å": 2.5, "lesser_sites_passed": 2}, {"top_eV": 1.93, "neighbours_at_the_top_Å": "C 2.00, Si 2.46, Si 2.47, O 2.59", "next_site_eV": 0.18, "neighbours_there_Å": "C 1.98, Si 2.23, O 2.30", "guest_moves_Å": 1.2, "film's_largest_move_Å": 2.4}, {"top_eV": 0.82, "neighbours_at_the_top_Å": "C 1.99, Si 2.20, O 2.58", "next_site_eV": 0.11, "neighbours_there_Å": "C 2.00, H 2.11, Si 2.17", "guest_moves_Å": 1.8, "film's_largest_move_Å": 2.4}, {"top_eV": 1.36, "neighbours_at_the_top_Å": "H 1.58, C 2.10, C 2.25, Si 2.31, O 2.48", "next_site_eV": 0.63, "neighbours_there_Å": "H 1.53, C 2.02, H 2.07, O 2.33", "guest_moves_Å": 1.5, "film's_largest_move_Å": 1.8}, {"top_eV": 1.49, "neighbours_at_the_top_Å": "H 1.58, C 2.05, C 2.21, Si 2.32", "next_site_eV": 0.2, "neighbours_there_Å": "H 1.85, C 2.01, Si 2.27", "guest_moves_Å": 3.2, "film's_largest_move_Å": 2.4, "lesser_sites_passed": 4}, {"top_eV": 1.79, "neighbours_at_the_top_Å": "H 1.96, O 2.29, Si 2.35", "next_site_eV": 0.77, "neighbours_there_Å": "H 1.51, H 1.95, C 2.02", "guest_moves_Å": 2.1, "film's_largest_move_Å": 2.3}], "film's_bonds_changed_at_the_end": {"broken": {"C–H": 1}, "made": {"Si–C": 1}}, "lasting_change_in_the_film_eV": 0.0}}, "cell 3": {"search": "3 paths that a learned potential proposed, 129 pulls (16 of them drawing together atoms of the film that had lost a bond) and 17 bands met 112 sites and 20 converged saddles, in 7,632 force calls, of which the last 3,892 gained little or nothing.", "barrier_eV": {"r²SCAN": 2.0, "r²SCAN+rVV10": 2.07, "PBEsol": 1.69, "HSE06": 1.73, "DD-PBE0": 1.89}, "r²SCAN": {"lowest_site": {"film's_bonds_changed": {"broken": {"Si–C": 1}}, "neighbours_Å": "C 2.02, Si 2.20, O 2.37, O 2.46", "guest's_Bader_charge_e": -0.57, "cell's_moment_μB": 0, "highest_filled_level": {"over_the_film's_valence_edge_eV": 1.17, "share_on_the_guest": 0.72}, "film's_strain_energy_eV": 3.9, "atoms_within_3.6_Å_of_the_guest_xyz": "C 1.97 0.47 0.08; Si -0.60 2.05 0.55; O -2.27 -0.67 0.03; O 1.23 -2.12 0.22; H 2.36 0.54 -0.94; H 2.24 1.37 0.62; Si 2.32 -1.11 0.92; O -2.18 1.80 1.04; Si -2.70 0.31 1.31; O -1.05 -2.86 -0.78; O 0.22 2.66 1.85; H -1.02 2.69 -1.69; Si -2.47 -2.29 -0.29; O -2.09 -0.31 2.65; C -0.59 3.24 -0.85; Si 0.40 -3.39 -0.28; O 2.22 -1.03 2.55"}, "highest_top": {"distance_from_the_lowest_site_Å": 7.5, "film's_bonds_changed_since_then": {"made": {"Si–C": 1}}, "neighbours_Å": "H 1.66, H 1.76, H 2.13, Si 2.60", "guest's_Bader_charge_e": -0.11, "cell's_moment_μB": 0, "highest_filled_level": {"over_the_film's_valence_edge_eV": 1.43, "share_on_the_guest": 0.67}, "lowest_empty_level": {"over_the_film's_valence_edge_eV": 4.74, "share_on_the_guest": 0.26}, "film's_strain_energy_eV": 1.69, "atoms_within_3.6_Å_of_the_guest_xyz": "H -1.66 0.10 0.07; H 1.64 -0.43 -0.48; C -1.54 1.36 -0.36; H -0.76 1.66 -1.09; C 2.13 0.49 0.08; Si 1.47 1.45 1.58; H 2.32 1.21 -0.73; O 0.30 2.59 1.44; Si -1.26 2.70 0.94; O 1.23 0.48 2.87"}, "hops": [{"top_eV": 1.85, "neighbours_at_the_top_Å": "H 1.58, C 2.10, C 2.13, H 2.15, Si 2.26", "next_site_eV": 0.7, "neighbours_there_Å": "H 1.53, H 1.92, C 2.02, H 2.24", "guest_moves_Å": 4.6, "film's_largest_move_Å": 1.7, "lesser_sites_passed": 2}, {"top_eV": 1.67, "neighbours_at_the_top_Å": "H 1.60, H 1.82", "next_site_eV": 0.54, "neighbours_there_Å": "H 1.52, H 2.03, C 2.05, H 2.07", "guest_moves_Å": 1.3, "film's_largest_move_Å": 1.7, "lesser_sites_passed": 1}, {"top_eV": 2.0, "neighbours_at_the_top_Å": "H 1.66, H 1.76, H 2.13, Si 2.60", "next_site_eV": 0.83, "neighbours_there_Å": "H 1.52, H 2.01, C 2.02", "guest_moves_Å": 2.9, "film's_largest_move_Å": 1.7, "lesser_sites_passed": 2}, {"top_eV": 1.23, "neighbours_at_the_top_Å": "H 1.51, C 2.00", "next_site_eV": 0.69, "neighbours_there_Å": "H 1.52, C 2.02, O 2.29", "guest_moves_Å": 1.3, "film's_largest_move_Å": 1.8}, {"top_eV": 1.21, "neighbours_at_the_top_Å": "H 1.51, C 2.00", "next_site_eV": 0.9, "neighbours_there_Å": "H 1.51, C 2.02, O 2.46", "guest_moves_Å": 2.6, "film's_largest_move_Å": 2.0}, {"top_eV": 1.7, "neighbours_at_the_top_Å": "H 1.80, H 1.93, Si 2.52", "next_site_eV": 1.67, "neighbours_there_Å": "H 1.71, H 1.99, Si 2.50", "guest_moves_Å": 1.3, "film's_largest_move_Å": 1.5, "lesser_sites_passed": 2}], "film's_bonds_changed_at_the_end": {"made": {"Si–C": 1}}, "lasting_change_in_the_film_eV": 0.0}}}, "doubts": ["Some of these results are doubtful; see the notes after them."], "notes_on_the_results": {"doubts": ["In cell 1 the guest leaves the film damaged, so a lower way probably exists, which may be a collective one."]}, "run_times": ["further relaxations at one charge, in r²SCAN at the searches' cutoff, in our DFT code, 3 runs (129 atoms): 96 to 126 s each on one H100.", "a stretch of the search for hops, in r²SCAN at the searches' cutoff, in our DFT code, 6 runs (129 atoms): 427 to 955 s each on one H100.", "searches for saddles and their ends with a learned potential, and not DFT, 6 runs (129 atoms): 601 to 654 s each on one shared H100.", "saddles from proposed paths, in r²SCAN at the searches' cutoff, in our DFT code, 3 runs (129 atoms): 109 to 291 s each on one H100.", "bands that could complete a lower chain, in r²SCAN at the searches' cutoff, in our DFT code, 3 runs (129 atoms): 71 to 109 s each on one H100.", "single points in r²SCAN, with the search for lower states, in our DFT code, 10 runs (128 to 129 atoms): 49 to 514 s each on 8 vCPUs (AMD EPYC 9755).", "single points in r²SCAN, then r²SCAN+rVV10, then PBEsol, with the search for lower states, in our DFT code, 8 runs (129 atoms): 191 to 301 s each on 8 vCPUs (AMD EPYC 9755).", "single points in HSE06, then DD-PBE0, with the search for lower states, in our DFT code, 8 runs (129 atoms): 30 to 41 s each on one H100.", "relaxations of the film with the guest taken out, in r²SCAN at the searches' cutoff, in our DFT code, 3 runs (128 atoms): 200 to 305 s each on 4 vCPUs (AMD EPYC 9755)."]}